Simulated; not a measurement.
{"material": "amorphous Zr₃₃Ti₃₀Hf₂₃Al₁₄ oxide", "nominal_atomic_percent": {"Al": 4.78, "Hf": 7.85, "O": 65.87, "Ti": 10.24, "Zr": 11.26}, "how_its_cells_were_made": "The learned potential PET-MAD-S 1.6 cooled 6 melts of about 98 atoms (starting temperature 3600 to 4300 K) at 80 to 95 K/ps, with its pressure corrected to DFT's, to 45% of their starting temperature, and then to 300 K in a few ps. VASP, in r²SCAN+rVV10 without spin, then relaxed each glass's atoms and volume at 0 K. Springs kept the hot anions from pairing. So fast a quench leaves more disorder than a real glass has, and the composition may really crystallise or unmix.", "cell": "Number 1 of 6. One cell's values scatter about the glass's.", "atoms_in_the_cell": {"Al": 4, "Hf": 8, "O": 64, "Ti": 10, "Zr": 11}, "structure": {"method": "A learned potential's quench, last relaxed in r²SCAN+rVV10 by our DFT code.", "cubic_cell_side_angstrom": 10.545, "positions_angstrom": {"Al": [[7.54, 4.54, 2.25], [5.11, 9.5, 0.09], [1.98, 6.63, 1.18], [3.46, 7.5, 9.09]], "Hf": [[7.95, 2.97, 7.37], [8.2, 9.05, 9.95], [8.03, 5.45, 4.99], [7.56, 10.1, 2.58], [4.39, 4.85, 2.8], [3.9, 2.3, 6.51], [6.04, 0.04, 7.51], [2.39, 2.23, 3.51]], "O": [[3.16, 5.31, 1.16], [2.27, 8.08, 2.15], [6.39, 6.61, 5.47], [9.48, 9.09, 2.76], [8.42, 5.53, 0.77], [1.48, 2.18, 1.56], [5.98, 4.64, 1.17], [7.68, 1.06, 7.72], [9.69, 5.53, 8.5], [1.44, 6.03, 5.69], [0.97, 9.14, 5.0], [0.89, 4.53, 10.39], [8.4, 0.18, 0.79], [10.16, 1.76, 5.81], [3.87, 3.39, 9.55], [4.12, 8.82, 4.52], [6.32, 4.17, 3.64], [1.75, 2.0, 9.32], [9.84, 2.83, 8.22], [3.58, 0.54, 2.95], [5.08, 6.79, 2.26], [9.84, 4.71, 5.77], [0.56, 7.72, 7.58], [2.83, 9.13, 8.85], [5.75, 2.97, 7.75], [4.09, 0.79, 7.95], [5.75, 5.48, 9.24], [2.43, 4.37, 3.48], [3.89, 0.27, 0.17], [6.22, 8.72, 7.1], [4.29, 2.94, 4.55], [7.53, 6.32, 2.99], [7.3, 8.98, 4.21], [7.68, 3.36, 9.46], [4.04, 6.78, 7.56], [8.77, 7.11, 6.3], [8.98, 1.04, 3.25], [7.43, 7.36, 9.22], [9.9, 8.01, 0.1], [7.48, 8.23, 1.2], [6.36, 10.01, 9.52], [6.31, 1.32, 2.96], [2.35, 1.39, 5.52], [5.67, 9.89, 1.71], [1.99, 7.1, 10.02], [5.56, 1.18, 5.79], [1.17, 0.15, 7.8], [1.12, 0.44, 3.27], [3.25, 4.16, 6.73], [3.95, 2.86, 1.95], [8.06, 2.98, 1.53], [8.97, 4.28, 3.46], [9.76, 6.76, 4.06], [9.59, 10.11, 8.99], [7.37, 4.93, 6.95], [4.77, 7.83, 10.24], [7.7, 2.81, 5.3], [5.9, 1.98, 0.2], [0.5, 3.01, 3.81], [0.52, 6.03, 2.04], [9.53, 9.99, 6.25], [1.06, 10.41, 0.02], [4.14, 6.0, 4.55], [9.85, 2.05, 0.02]], "Ti": [[10.52, 1.31, 8.95], [7.73, 1.93, 0.23], [2.77, 0.43, 9.2], [3.21, 5.82, 6.12], [4.77, 1.16, 1.72], [5.61, 3.62, 9.47], [9.38, 2.44, 4.34], [6.07, 2.39, 4.41], [0.63, 0.22, 6.02], [10.28, 6.21, 6.97]], "Zr": [[6.3, 6.5, 0.47], [5.61, 7.66, 4.0], [0.55, 5.06, 3.96], [9.56, 4.31, 10.02], [9.28, 7.13, 2.0], [6.41, 6.71, 7.57], [9.36, 8.63, 4.91], [2.47, 9.36, 3.58], [2.44, 3.5, 0.36], [0.07, 0.68, 1.59], [0.74, 8.7, 9.27]]}}, "density": {"method": "The volume that VASP's r²SCAN+rVV10 gave after the learned potential's quench.", "known_error": "It was 4% from the measured density (root mean square) in 45 oxide glasses and dense films.", "g_per_cm3": 5.72}, "thermal_conductivity": {"method": "Calculated by the harmonic theory of Allen and Feldman, in r²SCAN+rVV10 without spin, by our plane-wave PAW DFT code. That relaxed the cell's atoms again at its volume, to 0.003 eV/Å, and found its force constants by perturbation theory, at 500 eV and Γ. They were interpolated to 4×4×4 wavevectors, with the long-ranged forces of the Born charges. A mode's diffusivity sums its couplings to the others by the heat flux, and we gave that sum's delta function a Gaussian's standard deviation of 1.3 meV, which is four spacings of the lower half of the modes. The modes have Bose–Einstein statistics, and the structure is frozen at every temperature. Anharmonicity, the long free paths of sound waves, any electrons' heat and a film's interfaces are left out.", "known_error": "It usually reads low, and it failed its check on films. For about 55 bulk oxide glasses at room temperature, it gave a median 0.8 of the measured value, and 0.65 to 1.1 for eight in ten. About a quarter of those were measured as diffusivities, which we multiplied by our own heat capacities. For 19 oxide and nitride films the median was 0.8 too, but that range was 0.5 to 1.6, and it predicted the changes between one laboratory's films no better than assuming none. In–Zn and In–Ga–Zn oxides read 0.45 to 0.75, and no oxide of Hf or Zr could be checked. Other temperatures are nearly unchecked, and the cold values can be much lower still, as Si₃N₄'s was at 100 K.", "at_300_k_w_per_m_k": 0.945, "along_x_y_and_z_at_300_k_w_per_m_k": [0.959, 0.95, 0.925], "by_temperature_w_per_m_k": {"100 K": 0.421, "150 K": 0.612, "200 K": 0.759, "250 K": 0.866, "300 K": 0.945, "400 K": 1.04, "500 K": 1.1, "600 K": 1.14}}, "dielectric_response": {"method": "Perturbation theory in r²SCAN+rVV10 by our DFT code, on a shifted 2×2×2 mesh, with the ions' part from the harmonic modes at Γ. One soft mode can dominate that part in a cell.", "known_error": "These weren't themselves checked against measurements. In 356 oxide cells both constants were a median 2% above those of a method in VASP, whose static constant erred by about 25% against measured oxides. That one was 1.6 to 1.8 times too high for five of nine films with much La or Zr, and only 0.4 to 0.6 of the four highest measured constants, those of Nb₂O₅, SrTa₂O₆, LaLuO₃ and a bismuth borate.", "electronic_dielectric_constant": 4.58, "static_dielectric_constant": 20.4, "mean_born_charges_e": {"Al": 3.14, "Hf": 5.07, "O": -2.48, "Ti": 4.84, "Zr": 5.22}}, "run_times": ["r²SCAN+rVV10 relaxation, perturbation theory with a field and Allen–Feldman sums in our DFT code (97 atoms): 546 s on 16 vCPUs (AMD EPYC)."]}